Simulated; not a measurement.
{"formula": "AgZn2InTe4", "space_group": "I-42m", "property": "point defect", "of": {"defect": "In on Zn's site"}, "method": {"name": "r²SCAN+rVV10 supercell at one k-point, searched from several starting structures in PBEsol, corrected for its size, and set against HSE06's band edges", "program": "VASP 6.6.1, with our DFT code for the band edges and the permittivity, and pydefect 0.10.1 for the correction"}, "notes": ["Charges from +1 to −1 were calculated, in a supercell of 48 atoms whose images lie 11.7 Å apart. There, at one mean-value k-point, away from Γ, VASP relaxed eleven defect structures with PBEsol, and then, with r²SCAN+rVV10, the best at each charge that the defect held. A relaxation stops, often at its first step in the second functional, once it is predicted to gain under 4 meV more in the first or 8 meV in the second, and that gain is counted. One that runs out of steps may have up to 50 meV left. The size correction (after Kumagai and Oba) uses a static permittivity of 11.1 to 11.4 by axis.", "Only the nearest neighbours are listed, so longer bonds may be left out.", "The remaining notes are on the crystal's structure and ground state.", "r²SCAN+rVV10 puts Cu's and Ag's filled d levels too high, so such a compound's gap is typically 0.6 to 1.1 eV too narrow, and can close.", "With spin–orbit coupling a gap in r²SCAN+rVV10 is usually too narrow, so it needn't be nearer the real one than the gap without."], "caution": "Some of these results are doubtful; see the notes after them.", "values": {"host_band_gap_eV": 1.53, "stable_charges": [1, 0], "further_charges_may_be_stable": true, "transition_levels": [{"charges": "+1/0", "above_valence_band_eV": null, "below_conduction_band_eV": null}], "formation_energy_with_fermi_level_at_valence_band_top_eV": {"+1": -0.48, "0": null, "-1": 2.74}, "formation_energy_with_fermi_level_in_mid_gap_eV": 0.29, "growth_for_these_energies": {"favours_the_defect": "most", "chemical_potentials_from_elements_at_0_K_eV": {"In": -0.58, "Zn": -0.71}, "in_equilibrium_with": ["the phases into which the crystal would decompose, in its place", "elemental Ag", "solid ZnTe from the Materials Project", "solid AgInTe₂ from the Materials Project", "solid ZnIn₂Te₄ from the Materials Project"]}, "opposite_growth": {"chemical_potentials_from_elements_at_0_K_eV": {"In": -1.18, "Zn": -1.07}, "in_equilibrium_with": ["the phases into which the crystal would decompose, in its place", "elemental Te", "solid ZnTe from the Materials Project", "solid AgInTe₂ from the Materials Project", "solid Ag₂Te from the Materials Project"], "adds_to_formation_energy_eV": 0.24}, "unpaired_electrons": {"+1": 0, "0": 1}}, "structure": {"cell": {"a": 6.259, "c": 12.526}, "sites": [["Ag", "2a", 0, 0, 0], ["Zn", "4d", 0, 0.5, 0.25], ["In", "2b", 0, 0, 0.5], ["Te", "8i", 0.2472, 0.2472, 0.1335]], "relaxed_in": "r²SCAN+rVV10", "starting_structure": "a calculated one from the Materials Project"}, "ground_state": {"method": "r²SCAN+rVV10", "program": "our DFT code", "energy_above_hull_meV_per_atom": 10, "magnetic_order": "none"}, "notes_on_the_results": {"notes": ["Aligned by the mean electrostatic potential, HSE06's valence-band top lies 0.26 eV below r²SCAN+rVV10's, and its conduction-band bottom 0.20 eV above r²SCAN+rVV10's, whose gap is 1.07 eV with the supercell's settings. These values leave out spin–orbit coupling, which narrows the ground state's gap by 0.24 eV. Unless it is said below, a deep level stays put while those edges move, so its depth changes by that edge's shift.", "It isn't known whether the defect can turn negative.", "At a charge of +1, it has 4 Te at 2.82 Å, where Zn had 4 Te at 2.65 Å. At a charge of 0 the defect has the localised electron. 32% of its orbital is on one In, with 44% in all on four Te nearby. The In's 4 bonds to Te, of 2.82 Å, lengthen by 0.10 Å.", "At a charge of −1 it or the atoms near it can rearrange, but the best such structure that was found misses being stable by 0.18 eV where it comes nearest: it has 4 Te at 3.02 to 3.14 Å, where Zn had 4 Te at 2.65 Å, and lies 0.9 Å off the site, and one Te atom has moved 1.3 Å away from the defect's site.", "These energies put the crystal 10 meV per atom above its competing phases of other formulas, which is within the functional's error, so it is taken as level with them, which narrows the chemical potentials' range or fixes them.", "These further numbers aren't settled. The distortion that traps the electron costs 0.33 eV, so that its light would peak at 1.18 eV.", "At a charge of 0 the electron is loosely trapped. In our tests such ones came out up to 1.1 eV deeper than in HSE06, so that charge's energy and levels aren't settled.", "These numbers aren't settled, and are only for information. With the Fermi level at the valence-band top, the formation energy came out at 1.02 eV at a charge of 0. A localised carrier's energy is from an orbital of the distorted cell without it, and moves with its band edge from r²SCAN to HSE06. Counted from the valence-band top, the runs put the level (+1/0) at 1.50 eV.", "With the Fermi level less than 0.48 eV above the valence-band top its energy is below zero, so it would form until it had pushed the Fermi level back."], "on_the_method": {"known_error": "This sort of defect wasn't checked systematically, but donors' levels deeper than 0.1 eV were 0.4 eV from measured ones on average, and anion vacancies' 0.6 eV; formation energies were 0.5 eV off for Schottky and Frenkel pairs, nearly all in halides, and a like calculation of neutral oxygen vacancies was 0.8 eV off."}}, "run_times": {"this_property": ["Our DFT code, r²SCAN single point, 2 runs (8 atoms): 7 s (36 k-points) and 28 s (147 k-points) on 4 vCPUs.", "Our DFT code, r²SCAN single point with band energies, 2 runs (8 atoms, 36 k-points): 11 s (bands at 10 k-points) and 14 s (bands at 39 k-points) on 4 vCPUs (Intel Xeon 6975P-C).", "Our DFT code, HSE06 single point with band energies (8 atoms, 75 k-points, bands at 3 k-points): 88 s on 16 vCPUs (AMD EPYC).", "Our DFT code, r²SCAN single point with band energies (8 atoms, 75 k-points, bands at 4 k-points): 11 s on 4 vCPUs (AMD EPYC).", "Our DFT code, r²SCAN DFPT Γ-point phonons, permittivity and Born charges with their ground state (8 atoms, 5×5×5 k-mesh, 7×7×7 k-mesh for the density and further k-points of its own for the field's response): 1.7 min on 16 vCPUs (AMD EPYC).", "pydefect, finite-size charge corrections, 14 runs: 2 to 3 s each on 4 vCPUs (AMD EPYC), summing to 33 s.", "Its runs, timed or not, include those on the perfect crystal, and any on an element, but not those behind its hull of competing phases."]}}